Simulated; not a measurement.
{"property": "formation energy and charge levels of a defect in a 2D semiconductor or insulator", "host": "monolayer WSi₂N₄ (MoSi₂N₄ type (α₁))", "formula": "WSi2N4", "defect": "Nb on a site of W", "symbol": "Nb_W", "series": ["Atoms on a site of W, in monolayer WSi₂N₄, with what is put in changing", "Monolayers with Nb on the site of a cation, with the host changing"], "method": "Plane-wave PAW DFT in our DFT code, on a free-standing monolayer that repeats only in its plane, with no symmetry and no vibrations. r²SCAN+rVV10 made 55 rough relaxations in a cell of 112 sites at one k-point, from different sites, remade bonds, random moves and net spins, and from the lowest neutral shapes among 120 relaxations in the learned potential PET-MAD and in another. r²SCAN+rVV10 relaxed the lowest few at each charge in the main cell of 252 sites at Γ, and HSE06, which has no dispersion here, relaxed the lowest few of those, and each charge's shape at the next. r²SCAN+rVV10 also tried HSE06's lowest. rev-vdW-DF2 relaxed only r²SCAN+rVV10's lowest, or failing that HSE06's. Each of these three functionals has its own lattice, which is held. Forces were brought under 0.025 eV/Å. The charges from −2 to +2 were tried. The screened hybrid is a single point on HSE06's structure. It is r²SCAN with a share of exact exchange that follows the sheet's calculated screening, from 11% at short range to 100% at long range. Spin–orbit coupling is only in the values that name it, which are single points with any moment along the normal. Each listed charge's lowest state in the main cell was tested by our DFT code's search for lower electronic states. A charged cell is corrected to a lone defect by our own form of the dielectric-slab correction (after Komsa and others, Phys. Rev. X 4, 031044), with r²SCAN+rVV10's static polarisabilities and the far atoms' potentials.", "lab_check_and_known_error": "This kind missed its lab check for levels, sites and ionisation energies, and passed it for the type of doping. The levels were measured by tunnelling in Mo and W dichalcogenides on substrates, while these sheets are free, and are themselves uncertain by 0.1 to 0.35 eV. With spin–orbit shifts added, HSE06's one-electron levels missed 21 measured depths by 0.30 eV on average (14% of the gap, against a mark of 10%), mostly by being shallower, and ordered 87% of clearly different pairs rightly. Its charge transition levels missed 12 by 0.29 eV (15%), the screened hybrid's by 0.27 (14%), and both ordered only 55% rightly. HSE06 had the measured type of doping in 24 of 26 cases, and the site, shape or spin in 10 of 14, some of them measured on thicker crystals, and two hosts' ionisation energies missed by 3% on average. Before doubtful measurements were set aside those were 25 of 29, 10 of 15 and, for three hosts, 6%. No formation energy was checked against a measurement. In r²SCAN+rVV10, and mostly in Mo and W dichalcogenides, a cell about twice as large moved formation energies and levels by 0.02 eV on average (under 1% of the mean energy or gap), though a shallow carrier's can move by 0.2. In that functional VASP repeated 49 formation energies to 0.02 eV on average (0.7% of their mean size), and 99 levels to under 0.01 eV (0.3% of the gap). In 59 cases from across this kind, a search with three times the starts found an HSE06 state that was over 0.1 eV lower (4% of a typical gap) at 10 of 195 charges, by up to 0.85 eV, though at none in a Mo or W dichalcogenide.", "definitions": "A defect counts as named while its guests stay near their sites and no other atom leaves its own by most of a bond. Other defects of the same atoms, such as swaps, weren't searched in full. Charge transition levels are thermodynamic, between the lowest shapes and spins found at each charge, and include the weakly screened energy of charging a sheet in vacuum. Of the band gaps, only the screened hybrid's and G₀W₀'s have that energy too, so a level just beyond another method's edge (a negative depth) can be inside a free sheet's gap. The screened hybrid's depths can be a few tenths of an eV too large, as its gap is mostly wider than G₀W₀'s and lacks spin–orbit coupling. A substrate or a dielectric would narrow the gap, and make donors and acceptors shallower. A carrier spreads over the cell if its mean weight on the outer half of the atoms is over 60% of that on all. A charge that is only such a carrier isn't counted, and a method that doesn't hold a charge has no value for its levels. A defect that is positive at mid-gap acts as a donor, and one that is negative as an acceptor, while a neutral one may still be a deep trap. There two charges are given where a level lies within 0.1 eV, and a neutral defect's spread carrier counts as given up. The screening length is 2π times the in-plane polarisability. One-electron levels are Kohn–Sham eigenvalues above that method's valence band, aligned by the far atoms with no charge correction. They're among the ten bands on either side of the last filled one, less those that spread over the cell. Without spin or spin–orbit coupling each holds two electrons. HSE06's solid reservoirs have r²SCAN+rVV10's cells, which are scaled to its own minimum unless they hold layers, chains or molecules. In a limit that is rich in one of the host's elements, the monolayer sets the other's, and no further compound is considered. A method in which the monolayer is unstable against its elements has no such limits. Heights count from the bent sheet, and nearest atoms are in Å from the defect's middle, with z along the normal. Moments are Hirshfeld's. A small v is a vacancy.", "notes": ["At the charge +2, r²SCAN+rVV10 didn't hold a further hole at the defect.", "At the charge +1, HSE06 didn't hold a further hole at the defect.", "At the charge -2, r²SCAN+rVV10 didn't hold a further electron at the defect."], "host_values": {"lattice_constants_Å": {"HSE06": [2.889], "r²SCAN+rVV10": [2.892], "rev-vdW-DF2": [2.907]}, "bonds_in_HSE06_Å": {"Si–N": [1.73, 1.74], "W–N": [2.08]}, "band_gap_eV": {"HSE06": 2.64, "screened hybrid": 3.26, "r²SCAN+rVV10": 2.24, "rev-vdW-DF2": 2.08, "r²SCAN+rVV10 with spin–orbit coupling": 2.23, "G₀W₀ from r²SCAN, on HSE06's structure": 3.07}, "valence_band_from_the_vacuum_eV": {"HSE06": -5.48, "screened hybrid": -5.79, "r²SCAN+rVV10": -5.22, "rev-vdW-DF2": -5.35, "r²SCAN+rVV10 with spin–orbit coupling": -5.22}, "static_screening_length_in_r²SCAN+rVV10_Å": 46.8, "formation_energy_eV_per_formula_unit": {"HSE06": -7.08, "r²SCAN+rVV10": -7.95, "rev-vdW-DF2": -7.24}}, "formation_energy_when_neutral_eV": {"caution": "Some of these results are doubtful; see the notes after them.", "from bcc Nb and bcc W": {"HSE06": -0.29, "r²SCAN+rVV10": -0.37, "rev-vdW-DF2": -0.31}, "notes_on_the_results": {"caution": ["In r²SCAN+rVV10 and rev-vdW-DF2 a carrier spreads over the cell, unlike in HSE06."]}}, "charge_with_the_Fermi_level_at_mid_gap": {"HSE06": "-1", "screened hybrid": "-1", "r²SCAN+rVV10": "-1", "rev-vdW-DF2": "-1"}, "charges_stable_within_the_gap": {"HSE06": [0, -1], "screened hybrid": [0, -1]}, "charge_transition_levels": [{"transition": "(0/-1)", "caution": "Some of these results are doubtful; see the notes after them.", "from_the_vacuum_eV": {"HSE06": -4.95, "screened hybrid": -4.9, "r²SCAN+rVV10": -4.77, "rev-vdW-DF2": -4.91, "r²SCAN+rVV10 with spin–orbit coupling": -4.76}, "above_the_valence_band_eV": {"HSE06": 0.53, "screened hybrid": 0.89, "r²SCAN+rVV10": 0.45, "rev-vdW-DF2": 0.44, "r²SCAN+rVV10 with spin–orbit coupling": 0.45}, "below_the_conduction_band_eV": {"HSE06": 2.11, "screened hybrid": 2.37, "r²SCAN+rVV10": 1.79, "rev-vdW-DF2": 1.64, "r²SCAN+rVV10 with spin–orbit coupling": 1.78}, "notes_on_the_results": {"caution": ["In r²SCAN+rVV10, rev-vdW-DF2 and r²SCAN+rVV10 with spin–orbit coupling a carrier spreads over the cell, unlike in HSE06."]}}], "agreement_of_the_methods": "HSE06, r²SCAN+rVV10 and rev-vdW-DF2 agree on the sign of the formation energy from the elements, and span 0.08 eV, or 22% of the largest. HSE06, screened hybrid, r²SCAN+rVV10 and rev-vdW-DF2 agree on its charge at mid-gap. From the vacuum, the 4 functionals' (0/-1) levels span 0.18 eV, or 7% of HSE06's gap.", "states": [{"charge": 0, "method": "HSE06", "net_spin_μB": 1, "structure": "One Nb lies on a site of W, with 6 N at 2.11 Å and 6 W at 2.90 Å.", "largest_moments_μB": ["Nb 0.11"], "Bader_charges_e": ["Nb +2.03"], "one_electron_levels_in_the_gap_eV": {"HSE06": ["0.31: down, empty, 49% on W, 36% on N, 8% on Nb, 8% on Si"], "r²SCAN+rVV10 with spin–orbit coupling": []}, "nearest_atoms": ["Nb 0.00 0.00 0.00", "N 0.00 1.71 1.24", "N 0.00 1.71 -1.24", "N -1.48 -0.85 1.24", "N -1.48 -0.85 -1.24", "N 1.48 -0.85 1.24", "N 1.48 -0.85 -1.24", "W -1.45 2.52 0.00", "W 1.46 -2.51 0.00", "W 2.90 -0.01 0.00", "W 1.45 2.52 0.00", "W -2.90 -0.01 0.00", "W -1.46 -2.51 0.00"]}, {"charge": -1, "method": "HSE06", "net_spin_μB": 0, "structure": "One Nb lies on a site of W, with 6 N at 2.12 Å and 6 W at 2.90 Å.", "Bader_charges_e": ["Nb +2.01"], "one_electron_levels_in_the_gap_eV": {"HSE06": [], "r²SCAN+rVV10 with spin–orbit coupling": ["0.12 (×2): filled"]}, "charge_correction_eV": 1.11, "nearest_atoms": ["Nb 0.00 0.00 0.00", "N 0.00 1.71 1.25", "N 0.00 1.71 -1.25", "N 1.48 -0.85 1.25", "N 1.48 -0.85 -1.25", "N -1.48 -0.85 1.25", "N -1.48 -0.85 -1.25", "W -1.45 2.51 0.00", "W 1.45 -2.51 0.00", "W 2.90 0.00 0.00", "W 1.45 2.51 0.00", "W -2.90 0.00 0.00", "W -1.45 -2.51 0.00"]}], "run_times": ["r²SCAN+rVV10 single point in our DFT code (112 atoms): 21 s on 4 vCPUs (AMD EPYC).", "r²SCAN+rVV10 rough relaxations of the search, up to eight in turn, in our DFT code, 14 runs (112 atoms): 61 to 13,119 s each on 4 vCPUs (AMD EPYC, Intel Xeon).", "relaxations with a learned potential, and not DFT (112 atoms): 13 s on one shared H100.", "relaxations with the learned potential PET-MAD, and not DFT (112 atoms): 162 s on 16 vCPUs (Intel Xeon).", "r²SCAN+rVV10 single point in our DFT code, 4 runs (252 atoms): 49 to 272 s each on 16 vCPUs (AMD EPYC, Intel Xeon).", "r²SCAN+rVV10 relaxation in our DFT code, 5 runs (252 atoms): 69 to 223 s each on 16 vCPUs (AMD EPYC, Intel Xeon).", "HSE06 single point in our DFT code (252 atoms): 15 s on one H200.", "HSE06 relaxation in our DFT code, 3 runs (252 atoms): 13 to 23 s each on one H200.", "HSE06 search for a lower electronic state in our DFT code, 2 runs (252 atoms): 47 to 60 s each on one H200.", "r²SCAN+rVV10 search for a lower electronic state in our DFT code, 2 runs (252 atoms): 288 to 383 s each on 16 vCPUs (AMD EPYC).", "screened hybrid single point in our DFT code (252 atoms): 31 s on one H200.", "screened hybrid single point with a search for a lower electronic state in our DFT code, 2 runs (252 atoms): 51 to 131 s each on one H200.", "rev-vdW-DF2 single point in our DFT code (252 atoms): 57 s on 16 vCPUs (AMD EPYC).", "rev-vdW-DF2 relaxation with a search for a lower electronic state in our DFT code, 2 runs (252 atoms): 119 to 636 s each on 16 vCPUs (Intel Xeon).", "r²SCAN+rVV10 spin–orbit single point in our DFT code (252 atoms): 18 s on one H200.", "r²SCAN+rVV10 spin–orbit single point with a search for a lower electronic state in our DFT code, 2 runs (252 atoms): 23 to 37 s each on one H200."]}